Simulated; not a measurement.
{"formula": "P2S5", "space_group": "C2/c", "property": "orbital make-up of the electronic states", "method": {"name": "r²SCAN+rVV10, with Löwdin's projections of the states", "program": "our DFT code", "known_error": "In our tests on 61 crystals, our DFT code and VASP agreed within 0.05 eV on a centre and 1 point on a share nine times in ten, but another choice of orbitals often changes a share by 10 to 60% of itself, and typically moves a centre by 0.1 eV, or by 0.3 for an early metal's d and 0.7 for a metal's p."}, "notes": ["Our DFT code projects the states on free atoms' orbitals, made orthogonal by Löwdin's method, and our own script averages over energy, so counts and shares are approximate.", "A shell's centre is the mean energy of the middle 80% of its filled states, over all its element's atoms, and its marks are the means around their 10% and 90% points. Its count includes its share of the bonds, so a formally empty shell has one too.", "Energies are from the valence-band top, and states are counted down to −17 eV. A shell may have gaps between its marks, so its centre is a mean and needn't be a level. Weight in a distant band can pull a mark far out, and the centre too.", "The shares of the highest filled and the lowest empty state are means over any states that are degenerate with them. Those within 0.3 eV can differ, since a flatter band nearby can outweigh that state.", "The rest of the states lies in shells that aren't named, such as most elements' outer s, or in no orbital, as between the atoms.", "The remaining notes are on the crystal's structure and ground state.", "The gap in r²SCAN+rVV10 is typically 20 to 30% too narrow, by our tests."], "caution": "The crystal's structure or ground state is in some doubt; see the notes after the results.", "values": {"filled_shells": {"P 3p": {"electrons_per_atom": 2.8, "centre_eV": null, "lower_mark_eV": null, "upper_mark_eV": -3.2}, "S 3p": {"electrons_per_atom": 4.4, "centre_eV": -2.8, "lower_mark_eV": -7.0, "upper_mark_eV": -0.5}}, "shares_within_0.3_eV_of_the_valence_band_top_percent": {"S 3p": 94, "P 3p": 3, "the rest": 3}, "shares_within_0.3_eV_of_the_conduction_band_bottom_percent": {"S 3p": 55, "P 3p": 17, "the rest": 28}, "shares_of_the_highest_filled_state_percent": {"S 3p": 94, "P 3p": 3, "the rest": 3}, "shares_of_the_lowest_empty_state_percent": {"S 3p": 54, "P 3p": 17, "the rest": 29}}, "structure": {"cell": {"a": 12.121, "b": 6.321, "c": 9.35, "beta": 116.41}, "sites": [["P", "8f", 0.1393, 0.1227, 0.4202], ["S", "4e", 0, 0.3206, 0.25], ["S", "8f", 0.1015, 0.1636, 0.9461], ["S", "8f", 0.2023, 0.3279, 0.6206]], "relaxed_in": "r²SCAN+rVV10", "starting_structure": "a calculated one from the Open Quantum Materials Database"}, "ground_state": {"method": "r²SCAN+rVV10", "program": "our DFT code", "energy_above_hull_meV_per_atom": 39, "magnetic_order": "none"}, "notes_on_the_results": {"notes": ["Part of P 3p lies far down, among the s bands, which pull its lower mark down to −13.7 eV, and can pull its centre too, which comes out at −7.47 eV, so neither is given as a value.", "The remaining notes are on the crystal's structure and ground state.", "The crystal's relaxation moved far from the starting structure.", "The crystal lies 39 meV per atom above another structure of this formula, one from the Materials Project in space group P-1, made of separate P₄S₁₀ molecules."]}, "run_times": {"this_property": ["Our DFT code, r²SCAN+rVV10 single point with density of states (14 atoms, 5×5×5 k-mesh, 10×10×10 k-mesh for the density of states): 29 s on 16 vCPUs (AMD EPYC)."]}}